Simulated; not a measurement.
{"material": "α-FeSi₂ on AlAs(001)", "family": "semiconductors under one contact", "design": {"semiconductor": "AlAs", "face": "(001)", "contact": "alpha-FeSi2"}, "name": "α-FeSi₂ on AlAs(001)", "semiconductor": "AlAs", "semiconductor_face": "(001)", "contact": "alpha-FeSi2", "contact_structure": "tetragonal", "contact_space_group": "P4/mmm", "spin": "none, so any magnetic order is left out", "terminating_element": null, "segregated_element": null, "method": "Periodic cells of alternating semiconductor and contact, each with two interfaces and its own orientation of the contact, which takes the strain. The learned potential PET-MAD chose each cell's endings and arrangement. Our DFT code then relaxed all but the semiconductor's middle in r²SCAN (PAW, 480 eV). A barrier joins r²SCAN's Fermi level to the bulk's HSE06 band edges through the electrostatic potential in that middle, with spin–orbit coupling in the valence edge. It and the interface energy are means of the cell's two interfaces. The interface energy is against the bulk semiconductor and the strained contact, whose strain energy is the learned potential's, at the chemical potentials given, which are in the middle of any range that is left free, and against the pure element for any added atoms. That with no reservoir has each cell at the potentials that favour it least, of those that the two crystals allow. A relaxation has settled once its forces are under 0.12 eV/Å and the next step promises under 0.03 eV, or once they are under 0.35 eV/Å and two steps have gained under 0.03 eV.", "check_against_measurements": {"summary": "The calculated electron barriers were compared with 84 published values, for cleanly laid metals and a few silicides on 16 semiconductors, and their difference between two semiconductors under one contact was 0.42 eV off (root mean square), or 0.38 eV without two partly finished cases. Diamond, SiC, GaN and ZnO were then set aside, as their barriers had been 0.6 to 1.2 eV off in separate checks of changing the contact, and on the other eleven it was 0.30 eV off, against 0.58 eV for predicting none, with barriers that were 0.16 eV too low on average, and nearly 0.4 eV on ZnS, ZnTe and CdTe. The difference between two contacts on one III–V crystal was worse than predicting none, and so was that between two nitrides or other such compounds on Si or Ge. On Ge, counting a later comparison, six of the seven contacts that were calculated under 0.35 eV measure 0.49 to 0.60. The ordered alloys, InAs, GaSb, AlSb, AlP, BP, BAs, BeTe, CdSe, the polar faces of CdS, compound contacts on any of these but Si and Ge, hole barriers, interface energies and the effect of changing the face are unchecked.", "properties": {"electron barrier": {"bar": "missed, with an error in a change of 0.42 eV, against a bar of 0.40 and 1.50 for predicting no change, once two partly finished cases are counted", "least_change_taken_as_resolved": "0.45 eV"}}, "failed": {"a barrier's change between two contacts on one III–V crystal": "an error in a change of 0.22 eV, against a bar of 0.40 and 0.17 for predicting no change", "a barrier's change between two nitrides or other such compounds on Si or Ge": "an error in a change of 0.36 eV, against a bar of 0.40 and 0.26 for predicting no change"}}, "notes": ["with one cell, the barrier is that of the arrangement found, and another search could give a different one", "arsenic's chemical potential is against its layers as r²SCAN relaxed them, which lie much further apart than in grey arsenic", "every interface is clean and at 0 K; the search lets the outer 3 to 4 Å of each crystal mix, which for a reactive metal can take up most or all of the contact, as that may be only 11 Å thick", "the search is short and can miss the lowest arrangement, and the barriers have no image lowering or band bending", "the k-mesh is shifted to leave out the zone's centre, so states at a band's very edge aren't sampled; a negative barrier means that the Fermi level lies in the band, and its size is rough", "VASP supplied the band edges' small steps from the k-mesh to the true extrema, and the spin–orbit shift"], "caution": "Some of these results are doubtful; see the notes after them.", "electron_barrier_eV": 0.87, "hole_barrier_eV": 1.13, "hse06_band_gap_eV": 1.99, "interface_energy_J_per_m2": 2.41, "interface_energy_with_no_reservoir_J_per_m2": 3.04, "values_are": "means over the cells", "cells_without_a_result": 0, "barrier_standard_error_eV": 0.36, "barrier_standard_error_is": "from the difference between a cell's two interfaces", "chemical_potentials_against_the_elements_eV": {"Al": -0.63, "As": -0.63, "Fe": -0.32, "Si": -0.16}, "cells": [{"contact_face": "(001)", "contact_strains_percent": [-0.3, -0.3], "area_angstrom2": 64.4, "formula": "Al32As35Fe37Si54", "electron_barrier_eV": 0.87, "hole_barrier_eV": 1.13, "interface_energy_J_per_m2": 2.41, "rough_electron_barriers_at_the_semiconductors_upper_and_lower_faces_from_the_field_in_its_middle_eV": [1.23, 0.5], "k_mesh": [4, 4, 1], "largest_force_eV_per_angstrom": 0.046, "relaxation_settled": true, "thickest_mixed_layer_angstrom": 0.5, "contact_atoms": 91, "contact_atoms_over_3.6_angstrom_from_the_semiconductors": 58, "structure_from_the_learned_potential": {"lattice_angstrom": [[8.028, 0.0, 0.0], [0.0, 8.028, 0.0], [0.167, -1.744, 40.077]], "species": ["Si", "Si", "Si", "Si", "Si", "Si", "Si", "Si", "Si", "Fe", "Fe", "Fe", "Fe", "Fe", "Fe", "Fe", "Fe", "Fe", "As", "Al", "As", "Al", "Al", "As", "Al", "As", "As", "As", "As", "Al", "Al", "Al", "Al", "As", "As", "As", "As", "Al", "Al", "Al", "Al", "As", "As", "As", "As", "Al", "Al", "Al", "Al", "As", "As", "As", "As", "Al", "Al", "Al", "Al", "As", "As", "As", "As", "Al", "Al", "Al", "Al", "As", "As", "As", "As", "Al", "Al", "Al", "Al", "As", "As", "As", "As", "Al", "Fe", "As", "Al", "Al", "As", "As", "Al", "As", "Fe", "Fe", "Fe", "Fe", "Fe", "Fe", "Fe", "Fe", "Fe", "Si", "Si", "Si", "Si", "Si", "Si", "Si", "Si", "Si", "Si", "Si", "Si", "Si", "Si", "Si", "Si", "Si", "Si", "Fe", "Fe", "Fe", "Fe", "Fe", "Fe", "Fe", "Fe", "Fe", "Si", "Si", "Si", "Si", "Si", "Si", "Si", "Si", "Si", "Si", "Si", "Si", "Si", "Si", "Si", "Si", "Si", "Si", "Fe", "Fe", "Fe", "Fe", "Fe", "Fe", "Fe", "Fe", "Fe", "Si", "Si", "Si", "Si", "Si", "Si", "Si", "Si", "Si"], "cartesian_positions_angstrom": [[8.026, 6.051, -13.847], [8.024, 0.657, -13.819], [2.653, 6.041, -13.795], [5.286, 3.329, -13.784], [8.033, 3.366, -13.771], [5.326, 6.051, -13.749], [5.32, 0.691, -13.75], [2.688, 3.366, -13.748], [2.674, 0.672, -13.725], [6.682, 4.707, -12.616], [6.684, 2.011, -12.566], [1.324, 2.004, -12.541], [1.31, 4.761, -12.514], [6.734, 7.36, -12.511], [3.99, 4.716, -12.489], [3.984, 7.355, -12.473], [1.287, 7.33, -12.408], [3.999, 2.021, -12.348], [8.001, 0.856, -11.05], [5.487, 3.458, -10.973], [7.775, 5.801, -10.955], [2.532, 3.407, -10.927], [5.398, 0.587, -10.92], [2.792, 6.018, -10.92], [2.632, 0.657, -10.868], [5.964, 3.255, -8.494], [2.06, 3.247, -8.472], [5.925, 0.74, -8.45], [2.085, 0.746, -8.43], [8.019, 3.865, -7.2], [8.014, 0.131, -7.201], [4.017, 3.864, -7.087], [4.011, 0.149, -7.023], [4.015, 6.012, -5.802], [4.015, 2.026, -5.516], [8.025, 6.014, -5.876], [8.026, 2.0, -5.616], [6.021, 2.007, -4.257], [6.021, 6.021, -4.257], [2.007, 2.007, -4.257], [2.007, 6.021, -4.257], [6.021, 4.014, -2.838], [6.021, 0.0, -2.838], [2.007, 4.014, -2.838], [2.007, 0.0, -2.838], [0.0, 0.0, -1.419], [0.0, 4.014, -1.419], [4.014, 0.0, -1.419], [4.014, 4.014, -1.419], [0.0, 2.007, 0.0], [0.0, 6.021, 0.0], [4.014, 2.007, 0.0], [4.014, 6.021, 0.0], [2.007, 6.021, 1.419], [2.007, 2.007, 1.419], [6.021, 6.021, 1.419], [6.021, 2.007, 1.419], [2.007, 0.0, 2.838], [2.007, 4.014, 2.838], [6.021, 0.0, 2.838], [6.021, 4.014, 2.838], [4.014, 4.014, 4.257], [4.014, 0.0, 4.257], [8.028, 4.014, 4.257], [8.028, 0.0, 4.257], [4.029, 5.974, 5.683], [4.027, 2.055, 5.696], [8.025, 6.019, 5.651], [7.988, 2.004, 5.702], [1.998, 2.135, 7.09], [1.995, 6.014, 7.081], [6.047, 5.92, 7.108], [5.988, 2.043, 7.197], [2.331, 0.065, 8.298], [5.815, 7.933, 8.474], [1.724, 4.086, 8.61], [6.376, 4.004, 8.652], [0.108, 0.154, 9.066], [0.093, 4.077, 10.494], [0.064, 6.293, 10.599], [2.752, 4.258, 10.799], [5.55, 7.225, 10.896], [7.984, 1.706, 10.969], [2.89, 6.959, 10.939], [5.565, 4.179, 10.912], [3.083, 1.712, 10.947], [1.522, 0.324, 12.396], [4.17, 5.63, 12.382], [1.466, 2.937, 12.412], [1.458, 5.653, 12.361], [6.872, 5.648, 12.381], [4.132, 0.293, 12.476], [6.888, 0.331, 12.568], [4.162, 2.984, 12.515], [6.888, 2.981, 12.544], [5.507, 1.641, 13.739], [2.822, 4.314, 13.708], [5.517, 6.957, 13.719], [0.169, 4.329, 13.716], [2.825, 6.96, 13.734], [0.177, 6.994, 13.721], [2.81, 1.638, 13.77], [5.524, 4.333, 13.749], [0.198, 1.652, 13.816], [0.166, 4.309, 16.079], [0.169, 1.626, 16.124], [0.166, 6.971, 16.08], [5.51, 4.311, 16.086], [5.508, 1.624, 16.08], [5.511, 6.968, 16.074], [2.83, 4.306, 16.075], [2.829, 1.624, 16.103], [2.832, 6.971, 16.086], [6.85, 2.967, 17.479], [6.849, 0.284, 17.475], [6.851, 5.64, 17.48], [4.173, 2.966, 17.475], [4.174, 0.284, 17.473], [4.173, 5.639, 17.476], [1.5, 2.967, 17.491], [1.5, 0.284, 17.492], [1.499, 5.639, 17.477], [0.16, 4.306, 18.854], [0.158, 1.627, 18.857], [0.159, 6.978, 18.854], [5.511, 4.304, 18.852], [5.512, 1.627, 18.848], [5.512, 6.979, 18.851], [2.84, 4.306, 18.853], [2.841, 1.627, 18.854], [2.84, 6.977, 18.854], [0.156, 4.291, 21.183], [0.157, 1.614, 21.19], [0.158, 6.973, 21.184], [5.507, 4.292, 21.186], [5.509, 1.616, 21.184], [5.508, 6.97, 21.183], [2.84, 4.292, 21.182], [2.836, 1.615, 21.184], [2.838, 6.971, 21.182], [6.845, 2.954, 22.564], [6.845, 0.278, 22.564], [6.844, 5.632, 22.552], [4.171, 2.954, 22.561], [4.171, 0.277, 22.556], [4.171, 5.633, 22.566], [1.5, 2.953, 22.552], [1.501, 0.278, 22.57], [1.501, 5.633, 22.544], [0.164, 4.301, 23.915], [0.165, 1.619, 23.956], [0.163, 6.964, 23.93], [5.503, 4.3, 23.964], [5.498, 1.614, 23.951], [5.501, 6.972, 23.962], [2.832, 4.299, 23.941], [2.841, 1.616, 23.963], [2.839, 6.969, 23.969]]}, "structure_relaxed_in_r2scan": {"lattice_angstrom": [[8.028, 0.0, 0.0], [0.0, 8.028, 0.0], [0.173, -1.725, 40.145]], "species": ["Si", "Si", "Si", "Si", "Si", "Si", "Si", "Si", "Si", "Fe", "Fe", "Fe", "Fe", "Fe", "Fe", "Fe", "Fe", "Fe", "As", "Al", "As", "Al", "Al", "As", "Al", "As", "As", "As", "As", "Al", "Al", "Al", "Al", "As", "As", "As", "As", "Al", "Al", "Al", "Al", "As", "As", "As", "As", "Al", "Al", "Al", "Al", "As", "As", "As", "As", "Al", "Al", "Al", "Al", "As", "As", "As", "As", "Al", "Al", "Al", "Al", "As", "As", "As", "As", "Al", "Al", "Al", "Al", "As", "As", "As", "As", "Al", "Fe", "As", "Al", "Al", "As", "As", "Al", "As", "Fe", "Fe", "Fe", "Fe", "Fe", "Fe", "Fe", "Fe", "Fe", "Si", "Si", "Si", "Si", "Si", "Si", "Si", "Si", "Si", "Si", "Si", "Si", "Si", "Si", "Si", "Si", "Si", "Si", "Fe", "Fe", "Fe", "Fe", "Fe", "Fe", "Fe", "Fe", "Fe", "Si", "Si", "Si", "Si", "Si", "Si", "Si", "Si", "Si", "Si", "Si", "Si", "Si", "Si", "Si", "Si", "Si", "Si", "Fe", "Fe", "Fe", "Fe", "Fe", "Fe", "Fe", "Fe", "Fe", "Si", "Si", "Si", "Si", "Si", "Si", "Si", "Si", "Si"], "cartesian_positions_angstrom": [[8.018, 6.039, -13.838], [8.014, 0.658, -13.815], [2.656, 6.033, -13.794], [5.278, 3.329, -13.792], [8.025, 3.373, -13.787], [5.332, 6.032, -13.762], [5.326, 0.705, -13.75], [2.701, 3.376, -13.749], [2.672, 0.676, -13.72], [6.678, 4.688, -12.626], [6.689, 2.023, -12.558], [1.315, 2.022, -12.547], [1.315, 4.75, -12.495], [6.721, 7.359, -12.504], [3.995, 4.716, -12.487], [3.994, 7.354, -12.485], [1.281, 7.326, -12.419], [4.001, 2.026, -12.37], [8.006, 0.836, -11.04], [5.479, 3.471, -10.98], [7.761, 5.79, -10.965], [2.563, 3.394, -10.947], [5.38, 0.611, -10.949], [2.813, 6.017, -10.899], [2.632, 0.651, -10.919], [5.968, 3.264, -8.499], [2.051, 3.261, -8.484], [5.937, 0.746, -8.464], [2.085, 0.746, -8.452], [8.021, 3.875, -7.196], [8.022, 0.133, -7.198], [4.011, 3.868, -7.092], [4.012, 0.153, -7.03], [4.015, 6.013, -5.796], [4.014, 2.03, -5.521], [8.026, 6.019, -5.859], [8.027, 2.004, -5.617], [6.021, 2.007, -4.257], [6.021, 6.021, -4.257], [2.007, 2.007, -4.257], [2.007, 6.021, -4.257], [6.021, 4.014, -2.838], [6.021, 0.0, -2.838], [2.007, 4.014, -2.838], [2.007, 0.0, -2.838], [0.0, 0.0, -1.419], [0.0, 4.014, -1.419], [4.014, 0.0, -1.419], [4.014, 4.014, -1.419], [0.0, 2.007, 0.0], [0.0, 6.021, 0.0], [4.014, 2.007, 0.0], [4.014, 6.021, 0.0], [2.007, 6.021, 1.419], [2.007, 2.007, 1.419], [6.021, 6.021, 1.419], [6.021, 2.007, 1.419], [2.007, 0.0, 2.838], [2.007, 4.014, 2.838], [6.021, 0.0, 2.838], [6.021, 4.014, 2.838], [4.014, 4.014, 4.257], [4.014, 0.0, 4.257], [8.028, 4.014, 4.257], [8.028, 0.0, 4.257], [4.037, 5.977, 5.674], [4.031, 2.047, 5.672], [8.03, 6.018, 5.652], [7.99, 2.003, 5.697], [2.014, 2.127, 7.075], [2.01, 5.974, 7.078], [6.052, 5.911, 7.112], [5.982, 2.039, 7.181], [2.28, 0.047, 8.276], [5.761, 7.939, 8.459], [1.807, 4.053, 8.593], [6.311, 3.983, 8.623], [0.051, 0.109, 9.072], [0.106, 4.013, 10.457], [0.048, 6.204, 10.551], [2.764, 4.274, 10.8], [5.545, 7.18, 10.891], [7.996, 1.689, 10.974], [2.874, 6.963, 10.942], [5.547, 4.162, 10.889], [3.073, 1.732, 10.917], [1.527, 0.357, 12.409], [4.16, 5.636, 12.397], [1.471, 2.944, 12.398], [1.459, 5.661, 12.356], [6.859, 5.634, 12.375], [4.133, 0.294, 12.45], [6.877, 0.331, 12.545], [4.157, 2.987, 12.505], [6.887, 2.994, 12.52], [5.512, 1.645, 13.721], [2.82, 4.312, 13.706], [5.516, 6.968, 13.7], [0.165, 4.328, 13.719], [2.823, 6.974, 13.726], [0.163, 6.995, 13.703], [2.819, 1.643, 13.766], [5.511, 4.327, 13.74], [0.181, 1.665, 13.806], [0.164, 4.319, 16.083], [0.163, 1.64, 16.12], [0.16, 6.983, 16.074], [5.508, 4.318, 16.087], [5.508, 1.637, 16.078], [5.51, 6.982, 16.072], [2.829, 4.315, 16.077], [2.832, 1.64, 16.103], [2.831, 6.98, 16.085], [6.847, 2.978, 17.494], [6.847, 0.295, 17.49], [6.848, 5.651, 17.496], [4.172, 2.976, 17.494], [4.171, 0.295, 17.489], [4.171, 5.649, 17.494], [1.497, 2.977, 17.508], [1.497, 0.295, 17.498], [1.496, 5.651, 17.497], [0.155, 4.313, 18.879], [0.155, 1.634, 18.881], [0.157, 6.988, 18.878], [5.51, 4.312, 18.879], [5.511, 1.635, 18.874], [5.509, 6.987, 18.876], [2.838, 4.314, 18.879], [2.837, 1.634, 18.88], [2.836, 6.987, 18.879], [0.158, 4.31, 21.215], [0.157, 1.63, 21.218], [0.159, 6.989, 21.215], [5.508, 4.309, 21.217], [5.51, 1.633, 21.215], [5.509, 6.987, 21.215], [2.84, 4.31, 21.215], [2.837, 1.632, 21.216], [2.836, 6.986, 21.216], [6.847, 2.971, 22.596], [6.846, 0.296, 22.602], [6.846, 5.65, 22.59], [4.172, 2.971, 22.595], [4.17, 0.294, 22.588], [4.172, 5.649, 22.597], [1.5, 2.97, 22.586], [1.5, 0.294, 22.601], [1.5, 5.649, 22.591], [0.16, 4.31, 23.98], [0.165, 1.635, 24.007], [0.162, 6.982, 23.992], [5.507, 4.313, 24.018], [5.5, 1.63, 24.006], [5.502, 6.984, 24.02], [2.838, 4.31, 24.001], [2.838, 1.631, 24.02], [2.841, 6.988, 24.032]]}}], "notes_on_the_results": {"notes": ["in cell 1 the two interfaces together are rich in the semiconductor's anions, as the search could choose among a face's endings and add atoms; a real contact with fewer to draw on could have another barrier", "the search could add or remove atoms at the chemical potentials given, as if from a reservoir, and the interface energy includes what that gained; had the two crystals been their only source, with pure elements left over, the same cells would give 3.04 J/m², or less if those elements reacted in turn"]}, "run_times": ["structure search with the learned potential PET-MAD, 3 runs (142 to 158 atoms): 749 to 1,084 s each on 16 vCPUs (AMD EPYC).", "r²SCAN relaxation in our DFT code (158 atoms): 245 s on 16 vCPUs (AMD EPYC).", "r²SCAN single point in our DFT code (158 atoms): 825 s on 16 vCPUs (AMD EPYC)."]}